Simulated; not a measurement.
{"formula": "CaCm2Te4", "space_group": "P2/m", "property": "magnetic ground state among collinear orders", "method": {"name": "r²SCAN+rVV10", "program": "dft", "known_error": "On compounds of Ce, Yb and the actinides in our tests, it told rightly whether a magnet has a net moment or is an antiferromagnet in 29 of 41, and gave moments to 30 of 43 that have no magnetic order."}, "notes": ["The moments are spins alone, and a site's is that within a sphere whose radius is about 0.4 of its atom's shortest bond.", "A label such as Cm1 counts that element's sites, in the structure's order.", "The values with spin–orbit coupling rest on a further run, with no atom moved and the spins started along c. All the others leave it out.", "Nearly all the compounds of Cm from which the hull is built are copies of like elements' compounds, so a missing competing phase is likelier than usual.", "Without spin–orbit coupling, a narrow gap in r²SCAN+rVV10 of a compound of Sb, Te, Hg or Tl can be too wide as well as too narrow.", "With spin–orbit coupling a gap in r²SCAN+rVV10 is usually too narrow, so it needn't be nearer the real one than the gap without."], "caution": "Some of these results are doubtful; see the notes after them.", "values": {"magnetic_order": "antiferromagnetic", "kind_of_order_is_decided_in_this_method": true, "net_moment_μB_per_formula_unit": 0.0, "site_moments_μB": {"Cm1": [6.84, -6.84], "Cm2": [6.82, -6.82]}, "with_spin_orbit": {"sizes_of_spin_moments_μB": {"Cm": 6.67}}, "without_it_on_the_same_k_points": {"sizes_of_spin_moments_μB": {"Cm": 6.83}}, "list_of_orders": [{"order": "spins opposed in all of the Cm1–Cm2 pairs at 4.41 Å, none of the Cm1–Cm1 pairs at 4.45 Å, none of the Cm2–Cm2 pairs at 4.45 Å and none of the Cm1–Cm1 pairs at 7.68 Å", "energy_meV_per_magnetic_atom": -3.8}, {"order": "the ground state's order (spins opposed in half of the Cm1–Cm2 pairs at 4.41 Å, all of the Cm1–Cm1 pairs at 4.45 Å, all of the Cm2–Cm2 pairs at 4.45 Å and all of the Cm1–Cm1 pairs at 7.68 Å)", "energy_meV_per_magnetic_atom": -3.7}, {"order": "spins opposed in half of the Cm1–Cm2 pairs at 4.41 Å, all of the Cm1–Cm1 pairs at 4.45 Å, all of the Cm2–Cm2 pairs at 4.45 Å and none of the Cm1–Cm1 pairs at 7.68 Å", "energy_meV_per_magnetic_atom": -3.1}, {"order": "parallel spins", "energy_meV_per_magnetic_atom": 0}]}, "structure": {"cell": {"a": 7.623, "b": 4.453, "c": 7.674, "beta": 108.37}, "sites": [["Ca", "1a", 0, 0, 0], ["Cm", "1f", 0, 0.5, 0.5], ["Cm", "1g", 0.5, 0, 0.5], ["Te", "2m", 0.2475, 0, 0.7439], ["Te", "2n", 0.2581, 0.5, 0.2486]], "relaxed_in": "r²SCAN+rVV10", "starting_structure": "a calculated one, made by putting other elements into a structure from the Materials Project or the Crystallography Open Database, with its cell estimated from like compounds, by learned potentials and a fit to DFT's volumes"}, "ground_state": {"method": "r²SCAN+rVV10", "program": "dft", "energy_above_hull_meV_per_atom": 39}, "notes_on_the_results": {"notes": ["By their coarse meshes of k-points, the list's energies can be several meV off.", "Spins are opposed in half of the Cm1–Cm2 pairs at 4.41 Å and in all of the Cm1–Cm1 pairs at 4.45 Å. The spins form (011) layers 1.9 Å apart, two up and two down.", "This is the lowest state found from ten collinear starts. The list's distances and energies, per Cm, are from rougher runs with fewer k-points, on the structure relaxed from parallel spins. With the two compared states relaxed and with the full k-points, this state lies 3.0 meV per Cm below parallel spins. The order that is lowest in the list ends 0.4 meV per Cm above this one. The list leaves out further states, from −3.0 up."]}}